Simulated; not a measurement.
{"formula": "LiSmP4O12", "space_group": "C2/c", "property": "elastic stiffness", "method": {"name": "r²SCAN, from the stresses under strains of about 1% with the atoms relaxed, at 0 K", "program": "our DFT code", "known_error": "In our tests of r²SCAN on semiconductors and insulators without moments, the bulk modulus was typically 6% from the measured one (167 crystals), and the shear modulus 4%, mostly too high (57)."}, "notes": ["The constants are the independent ones, in Voigt's notation, with x along a and y in the plane of a and b.", "The first three moduli are a polycrystal's, as Hill's means of Reuss's and Voigt's bounds, and they give the sound speeds and the Debye temperature. The hydrostatic bulk modulus is a single crystal's, in the limit of zero pressure. The minimum conductivity is Cahill's estimate of what vibrations alone would carry in the same solid fully disordered, at high temperature, and isn't the crystal's.", "An elastically stable crystal can still have unstable vibrations.", "With 4f held in the core, any softening from those electrons' order or their response to a strain is left out. In our tests on 19 such crystals of trivalent lanthanides, eight of them elements, the bulk modulus was typically 4% from the measured one.", "The remaining notes are on the crystal's structure and ground state.", "Sm is calculated as trivalent, with its 4f electrons held in the core, so their moment and levels are left out. Its PAW file is pslibrary's, regenerated with an added f projector that was set by agreement with VASP.", "Sm's empty 4f level may really lie below the conduction band, and narrow the gap.", "The gap in r²SCAN is usually too narrow, unless a real 4f level lies inside it."], "values": {"bulk_modulus_GPa": 60.1, "shear_modulus_GPa": 37.3, "young_modulus_GPa": 92.7, "poisson_ratio": 0.24, "elastically_stable": true, "elastic_constants_GPa": {"C11": 129, "C12": 14.2, "C13": 38.6, "C22": 135, "C23": 36.4, "C33": 113, "C44": 38.5, "C55": 34.5, "C66": 26.3, "C15": 9.9, "C25": 5.0, "C35": 16.0, "C46": 3.9}, "density_g_per_cm3": 3.48, "hydrostatic_bulk_modulus_GPa": 58.6, "bulk_modulus_bounds_GPa": [58.6, 61.7], "shear_modulus_bounds_GPa": [35.5, 39.0], "universal_anisotropy_index": 0.55, "bulk_over_shear_modulus": 1.61, "young_moduli_along_x_y_z_GPa": [115, 123, 89.4], "linear_compressibilities_along_x_y_z_per_TPa": [5.8, 5.43, 5.84], "longitudinal_sound_speed_km_per_s": 5.62, "transverse_sound_speed_km_per_s": 3.27, "mean_sound_speed_km_per_s": 3.63, "debye_temperature_K": 465, "minimum_lattice_thermal_conductivity_W_per_m_K": 1.3}, "structure": {"cell": {"a": 16.391, "b": 7.043, "c": 9.709, "beta": 126.25}, "sites": [["Li", "4e", 0, 0.2042, 0.25], ["Sm", "4e", 0, 0.7017, 0.25], ["P", "8f", 0.1379, 0.0554, 0.1624], ["P", "8f", 0.1476, 0.3455, 0.5967], ["O", "8f", 0.065, 0.0047, 0.2022], ["O", "8f", 0.0724, 0.408, 0.4164], ["O", "8f", 0.1138, 0.2193, 0.0475], ["O", "8f", 0.1294, 0.3858, 0.7266], ["O", "8f", 0.1585, 0.1208, 0.5844], ["O", "8f", 0.2442, 0.083, 0.3443]], "relaxed_in": "r²SCAN", "starting_structure": "a measured one from the Crystallography Open Database"}, "ground_state": {"method": "r²SCAN", "program": "our DFT code", "energy_above_hull_meV_per_atom": 0, "magnetic_order_without_4f_moments": "none"}, "run_times": {"this_property": ["Our DFT code, r²SCAN relaxation in a fixed cell for the elastic constants, 9 runs (36 atoms, 45 k-points): from 21 s (4 steps) to 46 s (7 steps) on 16 vCPUs (AMD EPYC), summing to 5.5 min."]}}